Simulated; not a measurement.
{"formula": "CdSiSb2", "space_group": "I-42d", "property": "point defect", "of": {"defect": "interstitial Sb"}, "method": {"name": "r²SCAN+rVV10 supercell at one k-point, searched from several starting structures in PBEsol, corrected for its size, and set against HSE06's band edges", "program": "VASP 6.6.1, with our DFT code for the band edges and the permittivity, and pydefect 0.10.1 for the correction"}, "notes": ["Charges from +3 to −3 were calculated, in a supercell of 48 atoms whose images lie 11.6 Å apart. There, at one mean-value k-point, away from Γ, VASP relaxed 23 defect structures with PBEsol, and then, with r²SCAN+rVV10, the best at each charge that the defect held. A relaxation stops, often at its first step in the second functional, once it is predicted to gain under 4 meV more in the first or 8 meV in the second, and that gain is counted. One that runs out of steps may have up to 50 meV left. The size correction (after Kumagai and Oba) uses a static permittivity of 16.0.", "Each charge's spin was chosen at a k-point that splits degenerate levels, and in PBEsol unless another came close there, so a higher one may be the true one. Only its likeliest places were calculated, so a lower one may have been missed. Only the nearest neighbours are listed, so longer bonds may be left out.", "The remaining notes are on the crystal's structure and ground state.", "Without spin–orbit coupling, a narrow gap in r²SCAN+rVV10 of a compound of Sb, Te, Hg or Tl can be too wide as well as too narrow.", "With spin–orbit coupling a gap in r²SCAN+rVV10 is usually too narrow, so it needn't be nearer the real one than the gap without."], "caution": "Some of these results are doubtful; see the notes after them.", "structure": {"cell": {"a": 6.318, "c": 11.984}, "sites": [["Cd", "4a", 0, 0, 0], ["Si", "4b", 0, 0, 0.5], ["Sb", "8d", 0.2788, 0.25, 0.125]], "relaxed_in": "r²SCAN+rVV10", "starting_structure": "a calculated one from the Alexandria database"}, "values": {"stable_charges": null, "transition_levels": null, "formation_energy_with_fermi_level_at_valence_band_top_eV": null, "formation_energy_with_fermi_level_in_mid_gap_eV": null}, "ground_state": {"method": "r²SCAN+rVV10", "program": "our DFT code", "energy_above_hull_meV_per_atom": 79, "magnetic_order": "none"}, "notes_on_the_results": {"notes": ["The band edges are HSE06's, by our DFT code, 0.9 eV apart. Aligned by the mean electrostatic potential, HSE06's valence-band top lies 0.16 eV below r²SCAN+rVV10's, and its conduction-band bottom 0.14 eV above r²SCAN+rVV10's, whose gap is 0.64 eV with the supercell's settings. These values leave out spin–orbit coupling, which narrows the ground state's gap by 0.14 eV. Unless it is said below, a deep level stays put while those edges move, so its depth changes by that edge's shift.", "The defect's levels aren't settled, since at a charge of −3 the whole cell rearranged. Started from the same rearrangement, the perfect supercell gains nothing that matters in PBEsol, so the rearrangement is the defect's own, and reaches too far for this cell.", "The study goes on without counting those runs of the defect, so none of the numbers below is settled. That leaves no calculated state at a charge of −3, though one there may be stable. It may lie far lower, so any formation energy below may be far too high, and any charge beyond those that were calculated is a guess. As the Fermi level rises through the gap, the defect's charge goes from +1 to 0, then −1. (+1/0) lies 0.35 eV above the valence-band top and 0.59 eV below the conduction-band bottom. (0/−1) lies 0.69 eV above the valence-band top and 0.25 eV below the conduction-band bottom.", "At a charge of −1, it has 1 Si at 2.48 Å, 1 Sb at 2.87 Å and 3 Cd at 2.99 to 3.31 Å, and one Sb atom has moved 1.6 Å away from it. At a charge of 0, with one unpaired electron and 53% of the atoms' spin on two Sb, it has 1 Si at 2.51 Å, 1 Sb at 2.79 Å and 2 Cd at 2.99 to 3.06 Å, and one Sb atom has moved 1.6 Å away from it. At a charge of +1, it has 2 Cd at 2.77 to 2.97 Å and 3 Sb at 2.77 to 3.29 Å, and one Cd atom has moved 1.2 Å away from it.", "Formation energy, not settled: 2.65 eV with the Fermi level in mid-gap (2.30 eV at the valence-band top and 2.40 eV at the conduction-band bottom), under the conditions of growth that favour the defect most, with a chemical potential, counted from the element at 0 K, of 0.00 eV for Sb, in equilibrium with elemental Sb. These energies put the crystal 79 meV per atom above its competing phases of other formulas, so it is taken as level with them, which narrows the chemical potentials' range or fixes them.", "At a charge of +1 the defect can capture an electron from the conduction-band bottom, which frees 0.59 eV. Its luminescence isn't settled, since its levels aren't, so these numbers are only for information. The atoms then rearrange, by 38.8 amu^½ Å in mass-weighted distance, and give 0.46 eV to phonons, so the emission peaks at 0.13 eV. An atom moves by 1.5 Å or more, so that distance is too long if a like site lies nearer. By the forces that set off that motion, the phonons' mean energy is 6 meV, and so the Huang–Rhys factor is 74. That makes the band 0.13 eV wide at half its height in the cold, and 0.36 eV at 300 K. The two states' parabolas cross 0.01 eV up, which is the classical barrier to capture without light. Any error in HSE06's gap passes into these energies.", "At a charge of −3 at least one starting structure didn't settle, or rearranged the whole cell, and is left out.", "These further numbers aren't settled. A state at a charge of −3 isn't counted, since the whole cell rearranged. If it is counted, then by r²SCAN+rVV10's own states, at +3, +2, +1, 0, −1 and −3, the uncounted state at a charge of −3 misses being stable by 0.18 eV."], "on_the_method": {"known_error": "This sort of defect wasn't checked systematically, but donors' levels deeper than 0.1 eV were 0.4 eV from measured ones on average, and anion vacancies' 0.6 eV; formation energies were 0.5 eV off for Schottky and Frenkel pairs, nearly all in halides, and a like calculation of neutral oxygen vacancies was 0.8 eV off."}}, "run_times": {"this_property": ["Our DFT code, r²SCAN single point, 2 runs (8 atoms): 6 s (36 k-points) and 9 s (200 k-points) on 4 vCPUs (AMD EPYC).", "Our DFT code, r²SCAN single point with band energies, 2 runs (8 atoms, 5×5×5 k-mesh): 9 s (bands at 3 k-points) and 19 s (bands at 61 k-points) on 4 vCPUs (AMD EPYC).", "Our DFT code, HSE06 single point with band energies (8 atoms, 75 k-points, bands at 2 k-points): 62 s on 16 vCPUs (AMD EPYC).", "Our DFT code, r²SCAN single point with band energies (8 atoms, 75 k-points, bands at 4 k-points): 15 s on 4 vCPUs (Intel Xeon).", "Our DFT code, r²SCAN DFPT Γ-point phonons, permittivity and Born charges with their ground state (8 atoms, 200 k-points, further k-points of its own for the field's response): 1.9 min on 16 vCPUs (Intel Xeon).", "pydefect, finite-size charge corrections, 27 runs: 2 to 4 s each on 4 vCPUs (AMD EPYC), summing to 73 s.", "Its runs, timed or not, include those on the perfect crystal, and any on an element, but not those behind its hull of competing phases."]}}